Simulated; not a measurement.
{"formula": "BaSr2CoO5", "space_group": "I4/mcm", "property": "electronic permittivity and Born charges", "method": {"name": "HSE06 perturbation theory, with the ions held, on the structure from r²SCAN+U (U = 2.3 eV on Co), in its magnetic order", "program": "dft", "known_error": "In our tests of HSE06 on 15 magnetic insulators, beside four in which it gave no value or didn't finish, the electronic permittivity was typically 6% from the measured one, and no crystal's mean error was much over 10%, except in two compounds of Eu, whose values were 20 and 51% too high."}, "notes": ["The indices and the reflectance, at normal incidence, hold well below the gap and above the vibrations, and the polarisability is by Clausius and Mossotti's relation. A single permittivity is a mean over directions, and the single index and the reflectance follow from the mean electronic permittivity. The principal indices are listed lowest first, and the birefringence is their spread.", "Tensors have x along a and y in the plane of a and b, and a Born tensor is that of the atom at its site's listed position, with a row for each direction of the field. An element's sites are numbered in the structure's order.", "The structure's stability wasn't tested in HSE06.", "The remaining notes are on the crystal's structure and ground state.", "In our tests on oxides, the gap in r²SCAN with a U missed measured ones by 0.5 eV on average, and was about as often too wide as too narrow.", "r²SCAN+U can choose the wrong magnetic order, or give one to a crystal that really has none."], "caution": "Some of these results are doubtful; see the notes after them.", "structure": {"cell": {"a": 6.99, "c": 11.319}, "sites": [["Ba", "4a", 0, 0, 0.25], ["Sr", "8h", 0.1769, 0.6769, 0], ["Co", "4b", 0, 0.5, 0.25], ["O", "4c", 0, 0, 0], ["O", "16l", 0.1397, 0.6397, 0.3506]], "relaxed_in": "r²SCAN+U (U = 2.3 eV on Co)", "starting_structure": "a calculated one from the Alexandria database"}, "values": {"electronic_permittivity": 4.29, "refractive_index": 2.07, "principal_refractive_indices": [2.023, 2.023, 2.166], "birefringence": 0.143, "reflectance_below_the_gap": 0.122, "electronic_polarisability_Å3_per_formula_unit": 17.3, "electronic_permittivity_tensor": [[4.09, 0, 0], [0, 4.09, 0], [0, 0, 4.69]], "born_charges_e": [{"site": "Ba", "mean": 2.58, "tensor": [[2.71, 0, 0], [0, 2.71, 0], [0, 0, 2.3]]}, {"site": "Sr", "mean": 2.74, "tensor": [[2.57, 0.31, 0], [0.31, 2.57, 0], [0, 0, 3.08]]}, {"site": "Co", "mean": 2.53, "tensor": [[2.25, 0, 0], [0, 2.25, 0], [0, 0, 3.09]]}, {"site": "O1", "mean": -2.68, "tensor": [[-2.51, 0.48, 0], [-0.48, -2.51, 0], [0, 0, -3.02]]}, {"site": "O2", "mean": -1.97, "tensor": [[-1.89, -0.4, -0.54], [-0.4, -1.89, -0.54], [-0.68, -0.68, -2.13]]}]}, "ground_state": {"method": "r²SCAN+U", "program": "dft", "energy_above_hull_meV_per_atom": 0, "magnetic_order": "antiferromagnetic"}, "notes_on_the_results": {"notes": ["Where the gap without exact exchange is narrow or closed, as it is here, HSE06's electronic permittivity can be far off."]}, "run_times": {"this_property": ["HSE06 single point (36 atoms, 16 k-points, spin-polarised): 60 s on 16 vCPUs (AMD EPYC).", "HSE06 DFPT permittivity and Born charges with their ground state (36 atoms, 16 k-points, spin-polarised): 68 min on 32 vCPUs (Intel Xeon).", "Together these used 37 vCPU-hours."]}}